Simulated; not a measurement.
{"formula": "C12H20N6O8S2Zn", "space_group": "C2/m", "property": "refractive index and optical absorption", "method": {"name": "r²SCAN+rVV10 by independent particles, moved to HSE06's gap, without excitons, local fields, phonons or spin–orbit coupling", "program": "dft", "known_error": "In our tests on three crystals of molecules or rare-gas atoms the refractive index was 6 to 9% too high, partly because their relaxed cells are denser than the measured ones."}, "notes": ["Local fields, which are strong in a molecule or a molecular ion, would lower the index most along its bonds, and can halve the birefringence, though they hardly changed a carbonate's.", "The onsets rest on HSE06's gap, which is too narrow in such crystals, and leave out excitons, which lower a real edge and so take back much of that error, or reverse it. In our two tests, that gap lay 0.3 and 0.4 eV above the measured edge of absorption.", "Coordinates of k are in the reciprocal axes of the conventional cell.", "The remaining notes are on the crystal's structure and ground state.", "In a crystal of molecules, the gap in r²SCAN+rVV10 was typically 35 to 45% narrower than by G₀W₀ in our tests."], "values": {"refractive_index_at_long_wavelengths": 1.78, "electronic_permittivity": 3.23, "refractive_index_at_589_nm": 1.86, "refractive_index_at_589_nm_by_polarisation": {"along b": 1.53, "nearly perpendicular to the ab plane": 1.74, "at 7° from a": 2.29}, "birefringence_at_long_wavelengths": 0.608, "birefringence_at_589_nm": 0.752, "abbe_number": 12, "onset_of_direct_absorption_at_1_per_μm_eV": 3.06, "onset_above_band_gap_eV": 0.06, "onset_of_direct_absorption_at_10_per_μm_eV": 3.72, "direct_absorption_at_589_nm_per_μm": 0, "efficiency_of_an_ideal_solar_cell_0.5_μm_thick_by_direct_absorption_percent": 3.7}, "structure": {"cell": {"a": 16.754, "b": 6.519, "c": 10.014, "beta": 112.64}, "sites": [["Zn", "2a", 0, 0, 0], ["C", "4i", 0.1035, 0, 0.4621], ["C", "4i", 0.1839, 0, 0.5931], ["C", "4i", 0.2054, 0, 0.1831], ["C", "4i", 0.247, 0, 0.8475], ["C", "4i", 0.2658, 0, 0.5921], ["C", "4i", 0.328, 0, 0.8452], ["O", "4i", 0.0993, 0, 0.7265], ["O", "4i", 0.4132, 0, 0.7104], ["O", "8j", 0.0329, 0.2356, 0.8837], ["N", "4i", 0.1292, 0, 0.1382], ["N", "4i", 0.1757, 0, 0.7235], ["N", "4i", 0.3371, 0, 0.7165], ["H", "4i", 0.1176, 0, 0.3647], ["H", "4i", 0.2366, 0, 0.9475], ["H", "4i", 0.2781, 0, 0.4934], ["H", "4i", 0.3861, 0, 0.9426], ["H", "8j", 0.0143, 0.3201, 0.1827], ["H", "8j", 0.0638, 0.1787, 0.8268], ["H", "8j", 0.0646, 0.1343, 0.4623], ["S", "4i", 0.3103, 0, 0.2455]], "relaxed_in": "r²SCAN+rVV10", "starting_structure": "a measured one from the Crystallography Open Database"}, "ground_state": {"method": "r²SCAN+rVV10", "program": "dft", "energy_above_hull_meV_per_atom": 333, "magnetic_order": "none"}, "notes_on_the_results": {"notes": ["Every transition is moved up by 0.73 eV, which makes the least direct gap 3.00 eV, as in HSE06. That is also its band gap.", "The transition across r²SCAN+rVV10's least direct gap, at the zone-boundary point k = (1, 0, 0), is weak: its Kane energy 2|p|²/m is 0.18 eV, as a mean over polarisations. The first transition at that point whose mean Kane energy is 1 eV or more lies 0.69 eV higher.", "Some polarisation reaches 1 per μm at 3.01 eV, and at 3.43 eV all of them do, a spread of 0.42 eV. The first polarisation lies at 5° from a and the last along b, 90° apart.", "Up to 10 eV, the mean ε₂, smoothed by 0.1 eV, has 5 peaks, of which the lowest in energy and the most prominent are 6.5 at 3.8 eV, 1.5 at 4.9 eV, 7.3 at 6.4 eV and 1.3 at 9.3 eV.", "The mean indices, the absorption, its onsets and the efficiency are from n and k averaged over the three principal polarisations, whose permittivities are the eigenvalues of the complex tensor. The electronic permittivity is the mean of those eigenvalues in the static limit, and so needn't be the mean index squared.", "Sunlight (AM1.5G) offers 1.8 mA/cm² above the band gap of 3.00 eV, of which a film 500 nm thick on a mirror, with no reflection at its front, absorbs 1.5. With only the radiative loss of a perfect absorber with that gap, a film's efficiency would be 3.7%.", "The remaining notes are on the crystal's structure and ground state.", "Its volume ends 7% smaller than in the measured structure from which it began. The calculation leaves out thermal and zero-point expansion."]}, "run_times": {"this_property": ["HSE06 single point with band energies (49 atoms, 30 k-points, bands at 4 k-points): 80 s on 32 vCPUs (Intel Xeon).", "r²SCAN+rVV10 single point with independent-particle optics (49 atoms, 36 k-points, 206 bands, k·p interpolation between the k-points): 33 s on 16 vCPUs (AMD EPYC).", "r²SCAN+rVV10 single point with independent-particle optics (49 atoms, 36 k-points, 1 k-point for the optics, 64 empty bands): 26 s on 16 vCPUs (AMD EPYC).", "Together these used 58 vCPU-minutes."]}}